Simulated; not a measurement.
{"formula": "Ba3P2", "space_group": "P-3m1", "property": "relaxed structure and formation energy", "method": {"name": "r²SCAN+rVV10", "program": "dft"}, "notes": ["A learned potential took the relaxation's first steps, and DFT finished it. No distortion of lower symmetry was looked for, except any that an order of spins or orbitals brings, so the crystal may be unstable against one.", "The hull is built from a list of measured and predicted phases of these elements, in the same method. Most of those were relaxed by a learned potential and then loosely by DFT, which in a few left the potential's cell as it was.", "A label such as Ba1 counts that element's sites, in the structure's order.", "The formation energy is relative to bcc Ba and black P (measured enthalpies usually start from red P or else from white P, which lies higher)."], "caution": "Some of these results are doubtful; see the notes after them.", "values": {"formation_energy_eV_per_atom": -1.233, "energy_above_hull_meV_per_atom": 26, "cohesive_energy_eV_per_atom": 3.99, "band_gap_eV": 0.48, "gap_is_direct": false, "least_direct_gap_eV": 0.6, "density_g_per_cm3": 4.47, "volume_Å3_per_atom": 35.22, "magnetic_order": "none", "dimensions_of_bonding": 3, "is_polar": false, "nearest_neighbours_Å": {"Ba–P": 3.2}, "neighbours": {"Ba1": "6 P at 3.47 Å", "Ba2": "5 P (3 at 3.20, 1 at 3.30 and 1 at 3.56 Å) [BaP₅ trigonal bipyramid]", "P": "8 Ba at 3.20 to 3.56 Å"}, "shortest_distances_of_other_pairs_Å": {"Ba–Ba": 3.77}, "lowest_mixture_of_other_formulas": [{"formula": "Ba5P3", "space_group": "P6_3/mcm", "share_of_atoms": 0.533, "formation_energy_eV_per_atom": -1.191, "structure_is_by_analogy": true}, {"formula": "Ba4P3", "space_group": "Pbam", "share_of_atoms": 0.467, "formation_energy_eV_per_atom": -1.28, "structure_is_from": "the Materials Project"}], "energy_above_that_mixture_meV_per_atom": -1}, "measured": ["Measured on Ba3P2 (phase not stated): formation enthalpy -118 kcal/mol (298 K)."], "structure": {"cell": {"a": 5.444, "c": 6.86}, "sites": [["Ba", "1a", 0, 0, 0], ["Ba", "2d", "1/3", "2/3", 0.3026], ["P", "2d", "1/3", "2/3", 0.7843]], "relaxed_in": "r²SCAN+rVV10", "before_relaxation": {"source": "a calculated one from the Alexandria database", "space_group": "P-3m1", "cell": {"a": 5.471, "c": 7.069}, "sites": [["Ba", "1a", 0, 0, 0], ["Ba", "2d", "1/3", "2/3", 0.3092], ["P", "2d", "1/3", "2/3", 0.7822]]}}, "notes_on_the_results": {"notes": ["With a gap as narrow as this crystal's, r²SCAN+rVV10 can put the wrong valley lowest, as it does in Ge.", "Through its 6 P, Ba1 shares faces with 6 Ba, edges with 6 Ba, and corners with 12 Ba (Ba–P–Ba 115 to 166°). Through its 5 P, Ba2 shares faces with 3 Ba, edges with 6 Ba, and corners with 14 Ba (Ba–P–Ba 115 to 180°).", "The crystal lies 26 meV per atom above another structure of this formula, one from the Materials Project in space group I-42d. That structure has a formation energy of −1.259 eV per atom and 35.0 Å³ per atom, and is listed with 40 atoms in its primitive cell. On its own mesh of k-points, that structure's gap is 0.3 eV in r²SCAN+rVV10 (a full calculation, which looks between those k-points, may find it up to 1 eV narrower, or closed).", "No moments survive from a start with parallel spins.", "The band gap is indirect, from Γ to K. The least direct gap lies at K.", "In r²SCAN+rVV10, a gap as narrow as this crystal's is often half the real one, or less."], "on_the_method": {"known_error": "On compounds with a large volume per atom in our tests, it missed measured formation enthalpies by 0.06 eV per atom and volumes by 1.7% on average. Its competing phases and elements may have used any of our builds. Put on one zero, their energies agreed within 0.13 meV per atom in nine of ten, but about one magnetic run in fifty ended in another state."}}, "run_times": {"relaxation_and_ground_state": ["The learned potential PET-MAD, first guess at the structure, which DFT may not use (5 atoms): 14 s on 4 vCPUs (AMD EPYC).", "r²SCAN+rVV10 single point (5 atoms, 72 k-points, spin-polarised): 7 s on 4 vCPUs (AMD EPYC).", "r²SCAN+rVV10 relaxation (5 atoms, 135 k-points, 6 steps): 10 s on 4 vCPUs (AMD EPYC).", "r²SCAN+rVV10 relaxation (5 atoms, 288 k-points, 2 steps): 4 s on 16 vCPUs (AMD EPYC).", "r²SCAN+rVV10 single point with band energies, 3 runs (5 atoms, 144 k-points): from 5 s (bands at 11 k-points) to 15 s (bands at 105 k-points) on 4 vCPUs (AMD EPYC), summing to 26 s.", "Together these used 4.9 vCPU-minutes."]}}